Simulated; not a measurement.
{"formula": "LaAlO3", "space_group": "R-3c", "property": "point defect", "of": {"defect": "interstitial Al"}, "method": {"name": "DD-RSH-CAM supercell at one k-point, with the atoms relaxed from where r²SCAN left them after a search in PBEsol, and corrected for its size, with r²SCAN's changes of energy in a larger supercell of 200 atoms", "program": "VASP 6.6.1, with our DFT code for the band gap and the permittivities, and pydefect 0.10.1 for the correction", "known_error": "This sort of defect wasn't checked systematically, but donors' levels deeper than 0.1 eV were 0.4 eV from measured ones on average, and anion vacancies' 0.2 eV; those tests had no larger supercell and no relaxation in the hybrid."}, "notes": ["Charges from +3 to −1 were calculated, in a supercell of 80 atoms whose images lie 10.7 Å apart. There, at one mean-value k-point, away from Γ, VASP relaxed 16 defect structures with PBEsol, and then, with r²SCAN, the best at each charge that the defect held. A relaxation stops, often at its first step in the second functional, once it is predicted to gain under 4 meV more in the first or 8 meV in the second, and that gain is counted. One that runs out of steps may have up to 50 meV left. The size correction (after Kumagai and Oba) uses a static permittivity of 26 to 29 by axis.", "Each charge's spin was chosen at a k-point that splits degenerate levels, and in PBEsol unless another came close there, so a higher one may be the true one. Only its likeliest places were calculated, so a lower one may have been missed. Only the nearest neighbours are listed, so longer bonds may be left out.", "In our tests on nine oxides of Zn, Cd or main-group metals, DD-RSH-CAM's gap was always wider than the measured one, by 0.7 eV on average. So this gap may be too wide, and levels may lie nearer one edge or both than is given.", "The remaining notes are on the crystal's structure and ground state.", "The gap in r²SCAN is typically 20 to 30% too narrow, by our tests."], "caution": "Some of these results are doubtful; see the notes after them.", "values": {"host_band_gap_eV": 6.46, "stable_charges": null, "transition_levels": [{"charges": "+3/+2", "above_valence_band_eV": null, "below_conduction_band_eV": null}, {"charges": "+2/+1", "above_valence_band_eV": null, "below_conduction_band_eV": null}, {"charges": "+1/0", "above_valence_band_eV": null, "below_conduction_band_eV": null}]}, "structure": {"cell": {"a": 5.368, "c": 13.11}, "sites": [["La", "6a", 0, 0, 0.25], ["Al", "6b", 0, 0, 0], ["O", "18e", 0.4704, 0, 0.25]], "relaxed_in": "r²SCAN", "starting_structure": "a measured one from the Crystallography Open Database"}, "ground_state": {"method": "r²SCAN", "program": "our DFT code", "energy_above_hull_meV_per_atom": 0, "magnetic_order": "none"}, "notes_on_the_results": {"notes": ["VASP then relaxed the perfect cell and five of the defect's structures in DD-RSH-CAM, on the same lattice. The perfect cell's atoms moved by up to 0.03 Å, which gained 0.04 eV, and the defect's structures were given the same moves beforehand. The valence-band top is the perfect cell's highest level, moved by r²SCAN's step from its k-point to the true top. The gap of 6.46 eV is DD-RSH-CAM's by our DFT code on r²SCAN's structure, plus the 0.12 eV by which relaxing widened it at the cell's k-point. DD-RSH-CAM's share of exact exchange falls from 100% at short range to 23% at long range, which is the inverse of the crystal's electronic permittivity, and is half way between at 0.3 Å.", "The study in r²SCAN has these doubts. At a charge of +2 the electron settles on La, whose empty 4f levels r²SCAN puts too low, so that charge's energy and levels aren't settled. At a charge of 0 the electron settles on La, whose empty 4f levels r²SCAN puts too low, so that charge's energy and levels aren't settled. Whether a charge more negative than +2 is stable isn't known, since that turns on an energy that this method can't give. The hybrid started only from its structures, so a level beside a charge of +2 and 0 isn't settled here either.", "A charge of −1 isn't counted, since its last carriers may belong to the host, and stay near the defect only in so small a cell. But it may be a real state of the defect.", "With r²SCAN, VASP also relaxed the states that are stable or nearly so in a larger supercell, of 200 atoms whose images lie 14.2 Å apart, and corrected them likewise. That changed their energies by +0.07 eV at +3, −0.05 eV at +2, −0.01 eV at +1, −0.01 eV at 0 and 0.00 eV at −1. DD-RSH-CAM wasn't run in that cell, and its energies at those charges are given the same changes. A still larger cell might move a level by up to as much again, either way.", "As the Fermi level rises through the gap, the defect's charge seems to go from +3 to +2, then +1, then 0, then −1. (+3/+2) isn't settled, and came out 4.61 eV above the valence-band top and 1.85 eV below the conduction-band bottom. (+2/+1) isn't settled, and came out 5.23 eV above the valence-band top and 1.24 eV below the conduction-band bottom. (+1/0) isn't settled, and came out 5.87 eV above the valence-band top and 0.59 eV below the conduction-band bottom. (0/−1) isn't settled, and came out 6.14 eV above the valence-band top and 0.32 eV below the conduction-band bottom.", "Counting from the valence-band top, the study from r²SCAN's energies, in HSE06's gap of 5.3 eV, has (+3/+2) at 3.64 eV; (+2/+1) at 4.40 eV; (+1/0) at 5.02 eV. That puts (+3/+2) 1.67 eV, (+2/+1) 0.92 eV and (+1/0) 0.30 eV below HSE06's conduction-band bottom. Not all of that study's levels are settled.", "At a charge of +3, it has 5 O at 1.65 to 1.87 Å, and one La atom has moved 0.7 Å away from it. At a charge of +2, with one unpaired electron and 75% of the atoms' spin on one La and one Al, it has 4 O at 1.81 Å, and one La atom has moved 0.8 Å away from it. At a charge of +1, with two unpaired electrons and 72% of the atoms' spin on two La and one Al, it has 4 O at 1.85 Å. At a charge of 0, with one unpaired electron and 55% of the atoms' spin on one La, it has 4 O at 1.89 Å, and one La atom has moved 0.8 Å away from it. At a charge of −1, it has 4 O at 1.94 Å, and 2 La atoms have moved 0.7 Å away from it.", "The defect's own relaxation in DD-RSH-CAM gained 0.07 eV at +3, 0.03 eV at +2, 0.04 eV at +1, 0.04 eV at 0 and 0.06 eV at −1.", "The following capture's numbers are only for information, and aren't settled, since its level isn't. At a charge of +2 the defect can capture a hole from the valence-band top, which frees 4.61 eV. The atoms then rearrange, by 21.0 amu^½ Å in mass-weighted distance, and give 1.41 eV to phonons, so the emission peaks at 3.20 eV. Of that relaxation, 0.55 eV is the correction for the cell's size, mostly for the ions' polarisation beyond it. The motion and its forces are only those within the cell. An atom moves by 1.5 Å or more, so that distance is too long if a like site lies nearer. By the forces that set off that motion, the phonons' mean energy is 59 meV, and so the Huang–Rhys factor is 24. That makes the band 0.68 eV wide at half its height in the cold, and 0.75 eV at 300 K. The two states' parabolas cross 1.8 eV up, which is the classical barrier to capture without light. Any error in DD-RSH-CAM's gap passes into these energies.", "Much of the conduction-band bottom lies on La, whose 4f levels r²SCAN misplaces, so the defect's levels are less sure than usual."]}, "run_times": {"this_property": ["Our DFT code, r²SCAN DFPT permittivity and Born charges with their ground state (10 atoms, 108 k-points, further k-points of its own for the field's response): 36 s on 4 vCPUs (Intel Xeon).", "Our DFT code, RPA@r²SCAN dielectric matrix at one q-point with its ground state (10 atoms, 4 k-points, 979 empty bands, 150 eV screening cutoff): 6 s on 16 vCPUs (Intel Xeon).", "Our DFT code, DD-RSH-CAM single point (10 atoms, 4×4×4 k-mesh): 28 s on 16 vCPUs (AMD EPYC).", "Our DFT code, DD-RSH-CAM's screened stand-in single point with band energies (10 atoms, 4×4×4 k-mesh, bands at 1 k-point): 19 s on 16 vCPUs (AMD EPYC).", "Our DFT code, r²SCAN single point (10 atoms, 108 k-points): 4 s on 4 vCPUs (AMD EPYC).", "Our DFT code, HSE06 single point with band energies (10 atoms, 4×4×4 k-mesh, bands at 1 k-point): 13 s on 16 vCPUs (AMD EPYC).", "Our DFT code, r²SCAN single point with band energies (10 atoms, 6×6×6 k-mesh, bands at 4 k-points): 5 s on 4 vCPUs (AMD EPYC).", "Our DFT code, r²SCAN DFPT Γ-point phonons, permittivity and Born charges with their ground state (10 atoms, 108 k-points, further k-points of its own for the field's response): 20 s on 16 vCPUs (Intel Xeon).", "pydefect, finite-size charge corrections, 29 runs: 2 to 4 s each on 4 vCPUs, summing to 74 s.", "Its runs, timed or not, include those on the perfect crystal, and the semilocal search for the defect's structures."]}}